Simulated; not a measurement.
{"formula": "C10H10FN2O2V", "space_group": "C2/c", "property": "effective masses", "method": {"name": "r²SCAN+rVV10 without spin–orbit coupling or phonons, as the bare bands' conductivity masses, averaged over each edge's carriers at 300 K", "program": "The DFT code and BoltzTraP2 26.3.1"}, "notes": ["A carrier's mass is the harmonic mean over directions.", "The distance to the next band is the least at one k-point, among the states within 0.1 eV of the edge.", "A density-of-states mass gives the effective density of states at 300 K, and can lie under the conductivity mass where a band isn't parabolic.", "Values are capped at 50 mₑ. A heavier mass is only rough, and the interpolation's noise can make it far too light.", "Coordinates of k are in the reciprocal axes of the conventional cell.", "The remaining notes are on the crystal's structure and ground state.", "In a crystal of molecules, the gap in r²SCAN+rVV10 was typically 35 to 45% narrower than by G₀W₀ in our tests."], "caution": "Some of these results are doubtful; see the notes after them.", "structure": {"cell": {"a": 11.916, "b": 10.805, "c": 7.842, "beta": 98.01}, "sites": [["N", "8f", 0.1674, 0.1207, 0.1853], ["H", "8f", 0.0329, 0.3963, 0.9451], ["H", "8f", 0.094, 0.2111, 0.7917], ["H", "8f", 0.137, 0.0525, 0.5778], ["H", "8f", 0.1697, 0.427, 0.507], ["H", "8f", 0.2108, 0.292, 0.2881], ["V", "4e", 0, 0.1438, 0.25], ["C", "8f", 0.1166, 0.3932, 0.9065], ["C", "8f", 0.1501, 0.2893, 0.8221], ["C", "8f", 0.193, 0.4897, 0.9434], ["C", "8f", 0.1995, 0.0205, 0.1037], ["C", "8f", 0.2415, 0.2139, 0.2218], ["O", "8f", 0.0454, 0.2279, 0.4165], ["F", "4e", 0, 0.9741, 0.25]], "relaxed_in": "r²SCAN+rVV10", "starting_structure": "a measured one from the Crystallography Open Database"}, "values": {"electron_mass_mₑ": 33, "electron_masses_by_direction_mₑ": {"at 22° from [10−1]": 22, "at 2° from [101]": 40, "along b": 48}, "electron_density_of_states_mass_mₑ": 16, "effective_density_of_conduction_states_at_300_K_per_cm3": 1.7e+21, "conduction_bottom_at": "near k = (0.52, 0, −0.09)", "distance_to_the_next_conduction_band_eV": 0.0, "hole_mass_mₑ": 33, "hole_masses_by_direction_mₑ": {"at 7° from [10−1]": 17, "along b": "over 50", "at 17° from [101]": "over 50"}, "hole_density_of_states_mass_mₑ": 17, "effective_density_of_valence_states_at_300_K_per_cm3": 1.8e+21, "valence_top_at": "near k = (0, 0.44, 0)", "distance_to_the_next_valence_band_eV": 0.0}, "ground_state": {"method": "r²SCAN+rVV10", "program": "dft", "energy_above_hull_meV_per_atom": 210, "magnetic_order": "none"}, "notes_on_the_results": {"notes": ["Holes, whose edge lies at a point near k = (0, 0.44, 0): 16.7 mₑ at 7° from [10−1], 60 along b and 71 at 17° from [101], with a harmonic mean of 33.2. Their density-of-states mass, with all bands and valleys, is 17.4 mₑ. At the edge's own wavevector, the next band lies 0.10 eV lower. Among the states within 0.1 eV of the edge, that vertical distance falls to zero.", "HSE06 puts the valence top at Γ, so the holes' masses may differ from these.", "The remaining notes are on the crystal's structure and ground state.", "Its volume ends 5% smaller than in the measured structure from which it began. The calculation leaves out thermal and zero-point expansion."], "on_the_method": {"known_error": "We have no test on crystals of molecules or on bands as narrow as its electrons' and holes', whose masses depend strongly on the functional, and whose real carriers often hop as small polarons."}}, "run_times": {"this_property": ["r²SCAN+rVV10 single point with band energies, 6 runs (52 atoms, 24 k-points): from 11 s (bands at 37 k-points) to 48 s (bands at 320 k-points) on 16 vCPUs, summing to 2.6 min.", "BoltzTraP2, band interpolation and Boltzmann transport (52 atoms, 9 bands, 287 irreducible k-points): 5 s on 4 vCPUs (AMD EPYC).", "Together these used 43 vCPU-minutes."]}}